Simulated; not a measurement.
{"formula": "BaV2O6", "space_group": "C222", "property": "surface energy and band edges", "of": {"face": "(0 1 0)", "terminations": ["2 O, with 2 V at 0.31 Å beneath it as cut", "BaO2, with 2 O at 0.35 Å beneath it as cut"]}, "method": {"name": "r²SCAN on a slab", "program": "dft"}, "notes": ["The cut breaks 11.9 Ba–O (2.74 to 3.30 Å) and 3.0 V–O (1.80 Å) bonds per nm², for the two new faces together.", "The slab's two sides differ, so its energy and stress are their means, and any pair of numbers is in the order of the terminations.", "The slab is bare and stoichiometric. A learned potential (PET-OMat) chose its cut.", "The remaining notes are on the crystal's structure and ground state.", "In our tests on thirteen oxides of pentavalent V, the gap in r²SCAN was from 13% narrower than the measured one to 30% wider, and more often wider."], "caution": "Some of these results are doubtful; see the notes after them.", "structure": {"cell": {"a": 8.479, "b": 12.665, "c": 7.929}, "sites": [["Ba", "2a", 0, 0, 0], ["Ba", "4h", 0, 0.1638, 0.5], ["V", "4k", 0.25, 0.25, 0.9345], ["V", "8l", 0.176, 0.4265, 0.2599], ["O", "4j", 0, 0.5, 0.2469], ["O", "8l", 0.094, 0.2257, 0.8178], ["O", "8l", 0.1671, 0.0009, 0.7005], ["O", "8l", 0.1686, 0.3401, 0.4122], ["O", "8l", 0.2242, 0.3668, 0.0613]], "relaxed_in": "r²SCAN", "starting_structure": "a calculated one from the Materials Project", "slab": {"atoms": 81, "thickness_A": 19.0, "surface_cell": {"a": 7.93, "b": 8.48, "gamma": 90.0}}}, "values": {"mean_surface_energy_J_per_m2": null, "ionisation_energy_eV": null, "electron_affinity_eV": null}, "ground_state": {"method": "r²SCAN", "program": "dft", "energy_above_hull_meV_per_atom": 0, "magnetic_order": "none"}, "notes_on_the_results": {"notes": ["As cut, the slab has an electric field inside, from a polar cut or from charge that passes between its sides, and it wasn't relaxed. Another termination of this face needn't have one. Such a field tilts a slab's levels, and makes its energy depend on its thickness. So its figures are unreliable, and none is given as a value.", "The remaining notes are on the crystal's structure and ground state.", "Only estimates put some other structures of this formula higher, so one may still be lower. They rest partly on a stored DFT result in the DFT code's r²SCAN+rVV10, shifted by a fit to the scale of the DFT code's r²SCAN, and partly on a structure that a learned potential relaxed, and DFT didn't."], "on_the_method": {"known_error": "None applies, since it gives no value."}}, "run_times": {"this_property": ["The learned potential PET-OMat, first guess at the structure, which DFT may not use (27 atoms): 12 s on 4 vCPUs (AMD EPYC).", "The learned potential PET-OMat, screening and relaxations of candidate slabs, 5 runs (at most 128 atoms): from 6.1 min (1 face) to 18 min (12 faces) on 16 vCPUs (AMD EPYC), summing to 48 min.", "r²SCAN single point, 13 runs: from 32 s (54 atoms, 9 k-points, cell with vacuum) to 33 min (81 atoms, 56 k-points, cell with vacuum) on 16 vCPUs, summing to 2.2 h.", "r²SCAN single point, 5 runs (27 atoms): from 39 s (30 k-points) to 51 s (48 k-points) on 4 vCPUs (Intel Xeon), summing to 3.9 min.", "r²SCAN single point (162 atoms, 28 k-points, cell with vacuum): 39 min on 32 vCPUs (AMD EPYC).", "r²SCAN relaxation in a fixed cell, 2 runs (9 k-points, cell with vacuum): 4.2 min (54 atoms, 6 steps) and 10 min (81 atoms, 14 steps) on 16 vCPUs.", "r²SCAN single point with band energies (81 atoms, 9 k-points, bands at 13 k-points, cell with vacuum): 3.2 min on 16 vCPUs (AMD EPYC).", "r²SCAN single point with band energies (27 atoms, 3×3×3 k-mesh, bands at 1 k-point): 28 s on 4 vCPUs (AMD EPYC).", "HSE06 single point with band energies (27 atoms, 3×3×3 k-mesh, bands at 3 k-points): 2.5 min on 16 vCPUs (AMD EPYC).", "Together these used 75 vCPU-hours.", "These runs were for 5 cuts of its faces together."]}}